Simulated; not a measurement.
{"formula": "CaCuP2O7", "space_group": "P-1", "property": "electric field gradients and quadrupole couplings", "method": {"name": "r²SCAN+U (U = 3 eV on Cu)", "program": "dft", "known_error": "In our tests on 74 crystals, none a known magnet or with a U, 83 quadrupole couplings lay typically 10% from the measured ones, but small ones can be far off, and in four salts with nearly degenerate d orbitals Fe's Mössbauer splittings were mostly 1.6 to 3 times too large."}, "notes": ["The gradients are for atoms at rest. Vzz is the tensor's principal value of largest size. A coupling is the size of eQVzz/h, for the isotope's tabulated quadrupole moment Q (Stone, IAEA, INDC(NDS)-0833, 2021). A site's number counts its element's sites in the structure's order.", "The gradients are those of the magnetic state, whose order, uneven filling of the orbitals or slight distortion can give a site a gradient or an asymmetry that the structure's symmetry forbids. Where it makes a site's atoms differ, the largest is given. An NQR line leaves out the hyperfine field of that order, which would split it.", "The remaining notes are on the crystal's structure and ground state.", "In our tests on ten oxides and oxychlorides of divalent Cu, the gap in r²SCAN with a U missed measured ones by 0.4 eV on average, and was from 1.0 too narrow to 0.4 too wide.", "r²SCAN+U can choose the wrong magnetic order, or give one to a crystal that really has none."], "caution": "Some of these results are doubtful; see the notes after them.", "structure": {"cell": {"a": 6.174, "b": 6.383, "c": 7.004, "alpha": 82.26, "beta": 89.17, "gamma": 68.22}, "sites": [["Ca", "2i", 0.2171, 0.2658, 0.3758], ["Cu", "2i", 0.2302, 0.8876, 0.8354], ["P", "2i", 0.2567, 0.7777, 0.3718], ["P", "2i", 0.3376, 0.3496, 0.8805], ["O", "2i", 0.1002, -0.0119, 0.2365], ["O", "2i", 0.1381, 0.6234, 0.4603], ["O", "2i", 0.1655, 0.594, 0.8732], ["O", "2i", 0.2481, 0.1974, 0.7844], ["O", "2i", 0.3747, 0.8612, 0.5173], ["O", "2i", 0.4489, 0.6239, 0.2428], ["O", "2i", 0.4405, 0.2452, 0.0849]], "relaxed_in": "r²SCAN+U (U = 3 eV on Cu)", "starting_structure": "a calculated one from the Materials Project"}, "values": {"sites": {"Ca": {"Vzz_1e21_V_per_m2": 2.63, "asymmetry": 0.79, "isotope": "43Ca", "quadrupole_coupling_size_MHz": 2.59, "highest_NQR_line_MHz": 0.519}, "Cu": {"Vzz_1e21_V_per_m2": -18.0, "asymmetry": 0.11, "Vzz_axis": "at 87° to its shortest bond (to O)", "isotope": "63Cu", "quadrupole_coupling_size_MHz": 95.6, "highest_NQR_line_MHz": 47.9}, "P1": {"Vzz_1e21_V_per_m2": 5.24, "asymmetry": 0.43}, "P2": {"Vzz_1e21_V_per_m2": 6.34, "asymmetry": 0.38}, "O1": {"Vzz_1e21_V_per_m2": 8.86, "asymmetry": 0.3, "isotope": "17O", "quadrupole_coupling_size_MHz": 5.49, "highest_NQR_line_MHz": 1.62}, "O2": {"Vzz_1e21_V_per_m2": 7.91, "asymmetry": 0.43, "isotope": "17O", "quadrupole_coupling_size_MHz": 4.9, "highest_NQR_line_MHz": 1.42}, "O3": {"Vzz_1e21_V_per_m2": 9.5, "asymmetry": 0.52, "isotope": "17O", "quadrupole_coupling_size_MHz": 5.88, "highest_NQR_line_MHz": 1.68}, "O4": {"Vzz_1e21_V_per_m2": 10.1, "asymmetry": 0.32, "isotope": "17O", "quadrupole_coupling_size_MHz": 6.24, "highest_NQR_line_MHz": 1.84}, "O5": {"Vzz_1e21_V_per_m2": 7.63, "asymmetry": 0.2, "isotope": "17O", "quadrupole_coupling_size_MHz": 4.72, "highest_NQR_line_MHz": 1.4}, "O6": {"Vzz_1e21_V_per_m2": 13.2, "asymmetry": 0.35, "isotope": "17O", "quadrupole_coupling_size_MHz": 8.2, "highest_NQR_line_MHz": 2.4}, "O7": {"Vzz_1e21_V_per_m2": 9.58, "asymmetry": 0.82, "isotope": "17O", "quadrupole_coupling_size_MHz": 5.93, "highest_NQR_line_MHz": 1.62}}}, "ground_state": {"method": "r²SCAN+U", "program": "dft", "energy_above_hull_meV_per_atom": 13, "magnetic_order": "antiferromagnetic"}, "notes_on_the_results": {"notes": ["By Löwdin's projections, Cu's d orbitals hold 9.21 electrons, and dxy + dx²−y² − (dxz + dyz)/2 − dz² is −0.71, with z along the axis of Vzz. These counts move charge from anions to cations, so they compare only between sites with like neighbours, and to about 0.03 electron. A positive imbalance makes Vzz more positive, but uneven p orbitals, which aren't counted, often outweigh it.", "Where the asymmetry is near 1, Vzz's sign and axis say little.", "The remaining notes are on the crystal's structure and ground state.", "The crystal lies 13 meV per atom above another structure of this formula, a measured one (COD 1001428) in space group P2_1/c.", "The electrons with a U may settle in several states, and this is the lowest that a search found in this cell."]}, "run_times": {"this_property": ["r²SCAN+U single point with electric field gradients (44 atoms, 84 k-points, spin-polarised): 2.1 min on 16 vCPUs (AMD EPYC).", "r²SCAN+U single point (44 atoms, 84 k-points, spin-polarised): 2.5 min on 16 vCPUs (AMD EPYC).", "Together these used 73 vCPU-minutes."]}}